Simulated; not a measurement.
{"molecule": "Ir(PF3)", "what": "How (trifluorophosphine)iridium ionises, takes up an electron and breaks into ions, in the gas", "formula": "F3IrP", "ligands": {"PF3": "trifluorophosphine"}, "about": "Each species is calculated as one molecule in vacuum, in its lowest form found. Molecules are chosen to fill series, and some have never been made.", "series": ["The ions of M(PF3), in the gas", "The ions of IrL (L neutral), in the gas", "The ions of Ir(PF3)ₙ, in the gas", "Ions by the loss of PF3 from M(PF3), in the gas", "Ions by the loss of L from IrL (L neutral), in the gas", "Ions by the loss of PF3 from Ir(PF3)ₙ, in the gas"], "method": {"program": "PySCF 2.15.1, with density fitting. Our own code converges most of its orbitals, by direct minimisation, moves the atoms, and does some of its sums in a faster order.", "structures": "Relaxed in ωB97X-D3(BJ) and def2-TZVP (def2-SVP on C and H past 12 atoms), with core potentials beyond Kr, and with diffuse s and p functions for an anion. Differences of its forces gave the harmonic vibrations. Hirshfeld's charges and spins rest on spherical, spin-restricted Hartree–Fock atoms in their ground configurations, with fractional fillings.", "search": "A neutral's shapes, conformers and spins were searched with the learned potential OrbMol-v2, and then with DFT. Each ion was relaxed in its likely spins, first in def2-SVP, from the neutral's structure, from forms that the potential proposed and, with up to 8 atoms, from stretched and bent ones. It's the lowest form that any start reached, even if its bonds changed. Other isomers weren't searched for, and may lie lower.", "energies": "Differences of single points on those structures, with all electrons and scalar relativity (X2C), in x2c-TZVPPall with diffuse s, p and d functions (on H, x2c-TZVPall with a diffuse s). Each electronic state is the lowest found in ωB97X-D3(BJ), and the other methods start from it. Open shells are unrestricted, and so is a singlet where that was found to lower it. The main method is ωB97M-V, whose VV10 term is added after convergence, and B2GP-PLYP is a double hybrid. Each species has the spin that is lowest in ωB97M-V, unless all three other functionals put another lower. PBE0, and r²SCAN more so, tend to spread a hole or an extra electron too widely, which makes such ions too stable. An anion counts only if it holds its electron, in ωB97M-V and at its own structure, since the energy of one that doesn't depends on the basis.", "CCSD(T)": "On BHandHLYP's determinant of the same state, in x2c-QZVPPall with diffuse s to f functions (on H, x2c-TZVPPall with diffuse s and p). The empty orbitals are cut to the natural ones with fillings over about 10⁻⁴, and MP2 adds the rest. The valence is correlated, with the outer core of groups 1 to 12 and the filled d shell of groups 13 and 14. It isn't extrapolated to a complete basis.", "shared_terms": "Every method's value includes the same spin–orbit shift, from two-component X2C with Boettger's screening, in a split-valence basis, with 30% exact and 70% non-collinear Slater exchange, whose spin part is scaled where a transition metal's spin would otherwise change. In tests that scaling itself lowered a state by up to 0.14 eV (2% of an ionisation energy), and which states had it isn't recorded. The shift can also miss much of a degenerate level's lowering, which matters most in small radicals of heavy metals. Adiabatic values and thresholds are for 0 K, with the same unscaled zero-point energies. Vertical ones have none. An affinity is positive where the anion lies below the neutral.", "neutrals_whose_search_was_refined_in_PBE0-D3(BJ)_in_dft": ["PF3"]}, "checks_against_measurements": ["On 24 measured vertical ionisation energies of transition metals' compounds (d⁰ and d¹⁰ halides and oxides, metallocenes and two carbonyls), ωB97M-V is off by a mean of 0.22 eV (2.3%), which passes the limit of 5% that was set beforehand, as do its trends. It had no case like this one, so this counts as unchecked.", "On 23 measured adiabatic ionisation energies of transition metals' compounds (small oxides, carbonyls, Cp compounds and three monofluorides), ωB97M-V is off by a mean of 0.22 eV (2.9%), which passes the limit of 5% that was set beforehand, as do its trends. It had no case like this one, so this counts as unchecked.", "On 36 measured adiabatic electron affinities of transition metals' compounds (mostly oxides and carbonyls, with only two halides), ωB97M-V is off by a mean of 0.20 eV (9.8%), which passes the limit of 12% that was set beforehand, as do its trends. It had no case like this one, so this counts as unchecked.", "On 14 measured vertical detachment energies (two thirds of them of metal halides' closed-shell anions), ωB97M-V is off by a mean of 0.13 eV (2.7%), but that is too few to judge. It gave no value for 1 more. Its mean signed error is -2.0%, and its largest is 0.22 eV. Its differences between related molecules are 17% off, and 5 of the 5 that are clearly not zero have the right sign. The other methods' mean errors are PBE0-D3(BJ) 11.1% on 14, r²SCAN-D4 15.0% on 14, B2GP-PLYP-D3(BJ) 5.4% on 14, CCSD(T) 1.2% on 14.", "On 16 measured thresholds of dissociative ionisation (of halomethanes, three hydrides and three carbonyls), ωB97M-V is off by a mean of 0.25 eV (2.1%), which passes the limit of 3% that was set beforehand, as do its trends. It had no case like this one, so this counts as unchecked.", "Vertical affinities and the other thresholds have no check of their own."], "check_of_the_search": "120 of these molecules, of up to 25 atoms, were drawn at random and calculated again from other starts, with twice the search. Of 63 main-group ones, 59 kept their ionisation energies and adiabatic affinity within 0.05 eV (about 0.5% of an ionisation energy), and in 1 a value changed by over 0.2 eV or only one search found the ion. Of 57 with a transition metal, 54 kept their ionisation energies and adiabatic affinity within 0.05 eV (about 0.5% of an ionisation energy), and in none a value changed by over 0.2 eV or only one search found the ion.", "check_in_a_second_code": "Psi4 1.11 repeated ωB97M-V's single points for 56 small molecules drawn at random, from its own first guess and with no search for the electronic state. Of 99 adiabatic ionisation energies and affinities, 88 agree within 0.02 eV (about 0.2% of an ionisation energy, or 1% of an affinity), and 9 differ by over 0.1 eV. In 8 of those Psi4's total energies are the higher, as they would be if it stopped in a higher state. The median difference is 0.3 meV. ", "doubts": ["Some of these results are doubtful; see the notes after them."], "ionisation": {"vertical_ionisation_energy": {"eV": {"ωB97M-V": 8.48, "PBE0-D3(BJ)": 8.49, "r²SCAN-D4": 8.52, "B2GP-PLYP-D3(BJ)": 8.71, "CCSD(T)": 8.68}, "agreement": "They agree on its sign, and span 0.23 eV (3% of ωB97M-V's).", "of_which_eV": {"spin–orbit": -0.03}}, "adiabatic_ionisation_energy": {"eV": {"ωB97M-V": 8.2, "PBE0-D3(BJ)": 8.23, "r²SCAN-D4": 8.31, "B2GP-PLYP-D3(BJ)": 8.44, "CCSD(T)": 8.4}, "agreement": "They agree on its sign, and span 0.24 eV (3% of ωB97M-V's).", "of_which_eV": {"zero-point": 0.02, "spin–orbit": -0.03}}, "the_ion's_relaxation_from_the_neutral's_structure_in_ωB97M-V_eV": -0.3, "the_orbital_that_is_emptied_in_ωB97M-V": {"percent_on": {"Ir 5d": 51, "Ir 6s": 43}, "rms_radius_Å": 1.5, "without_that_electron_it_is_a": "triplet"}}, "attachment": {"vertical_electron_affinity": {"eV": {"ωB97M-V": 0.73, "PBE0-D3(BJ)": 0.96, "r²SCAN-D4": 1.03, "B2GP-PLYP-D3(BJ)": 1.2, "CCSD(T)": 1.27}, "agreement": "They agree on its sign, and span 0.54 eV (74% of ωB97M-V's).", "of_which_eV": {"spin–orbit": -0.3}}, "adiabatic_electron_affinity": {"eV": {"ωB97M-V": 0.94, "PBE0-D3(BJ)": 1.15, "r²SCAN-D4": 1.23, "B2GP-PLYP-D3(BJ)": 1.44, "CCSD(T)": 1.42}, "agreement": "They agree on its sign, and span 0.50 eV (53% of ωB97M-V's).", "of_which_eV": {"zero-point": 0.02, "spin–orbit": -0.32}}, "anion's_vertical_detachment_energy": {"eV": {"ωB97M-V": 1.14, "PBE0-D3(BJ)": 1.36, "r²SCAN-D4": 1.41, "B2GP-PLYP-D3(BJ)": 1.65, "CCSD(T)": 1.66}, "agreement": "They agree on its sign, and span 0.52 eV (46% of ωB97M-V's).", "of_which_eV": {"spin–orbit": -0.33}}, "the_ion's_relaxation_from_the_neutral's_structure_in_ωB97M-V_eV": -0.2, "the_extra_electron's_orbital_in_the_relaxed_anion_in_ωB97M-V": {"percent_on": {"Ir 5d": 98}, "rms_radius_Å": 1.2, "without_that_electron_it_is_a": "doublet"}}, "breaking": {"a_threshold_is": "The least energy that an electron has to bring, for two parts at rest in their lowest forms. An ion can appear later than that, since no barrier or rate of breaking is calculated, and attachment happens only at the molecule's resonances, which aren't calculated either. A negative threshold means that the step gives out energy. To break a bond into neutrals or an ion pair, an electron usually has to excite the molecule first, which can take several eV more than the energy given. Only the breaks that are listed were calculated, and another, such as one within a ligand or the loss of H2 or HX, may need less.", "breaks": [{"parts": [{"species": "Ir", "name": "iridium atom", "spins": {"Ir": "quartet", "Ir⁺": "quintet", "Ir⁻": "triplet"}, "in_ωB97M-V_eV": {"adiabatic ionisation energy": 8.86, "adiabatic electron affinity": 1.39}}, {"species": "PF3", "name": "phosphorus trifluoride", "spins": {"PF3": "singlet", "PF3⁺": "doublet", "PF3⁻": "doublet"}, "in_ωB97M-V_eV": {"adiabatic ionisation energy": 11.4, "adiabatic electron affinity": -0.36}}], "thresholds": [{"bond dissociation energy at 0 K": "Ir(PF3) → Ir + PF3", "eV": {"ωB97M-V": 2.41, "PBE0-D3(BJ)": 2.57, "r²SCAN-D4": 2.83, "B2GP-PLYP-D3(BJ)": 2.79, "CCSD(T)": 2.67}, "agreement": "They agree on its sign, and span 0.42 eV (17% of ωB97M-V's).", "of_which_eV": {"zero-point": -0.05, "spin–orbit": -0.33}}, {"dissociative ionisation": "e⁻ + Ir(PF3) → Ir⁺ + PF3 + 2 e⁻", "eV": {"ωB97M-V": 11.27, "PBE0-D3(BJ)": 11.42, "r²SCAN-D4": 11.67, "B2GP-PLYP-D3(BJ)": 11.6, "CCSD(T)": 11.34}, "agreement": "They agree on its sign, and span 0.40 eV (4% of ωB97M-V's).", "of_which_eV": {"zero-point": -0.05, "spin–orbit": -0.27}, "dissociation_energy_of_Ir(PF3)⁺_into_these_in_ωB97M-V_eV": 3.08}, {"dissociative ionisation": "e⁻ + Ir(PF3) → Ir + PF3⁺ + 2 e⁻", "eV": {"ωB97M-V": 13.81, "PBE0-D3(BJ)": 13.75, "r²SCAN-D4": 13.85, "B2GP-PLYP-D3(BJ)": 14.04, "CCSD(T)": 14.0}, "agreement": "They agree on its sign, and span 0.29 eV (2% of ωB97M-V's).", "of_which_eV": {"zero-point": -0.02, "spin–orbit": -0.33}, "dissociation_energy_of_Ir(PF3)⁺_into_these_in_ωB97M-V_eV": 5.61}, {"dissociative attachment": "e⁻ + Ir(PF3) → Ir⁻ + PF3", "eV": {"ωB97M-V": 1.01, "PBE0-D3(BJ)": 1.16, "r²SCAN-D4": 1.24, "B2GP-PLYP-D3(BJ)": 1.29, "CCSD(T)": 1.01}, "agreement": "They agree on its sign, and span 0.28 eV (28% of ωB97M-V's).", "of_which_eV": {"zero-point": -0.05, "spin–orbit": -0.1}, "dissociation_energy_of_Ir(PF3)⁻_into_these_in_ωB97M-V_eV": 1.95}, {"dissociative attachment": "e⁻ + Ir(PF3) → Ir + PF3⁻", "eV": {"ωB97M-V": 2.77, "PBE0-D3(BJ)": 2.77, "r²SCAN-D4": 3.0, "B2GP-PLYP-D3(BJ)": 3.13, "CCSD(T)": 3.11}, "agreement": "They agree on its sign, and span 0.36 eV (13% of ωB97M-V's).", "of_which_eV": {"zero-point": -0.13, "spin–orbit": -0.33}, "dissociation_energy_of_Ir(PF3)⁻_into_these_in_ωB97M-V_eV": 3.71}, {"ion pair": "e⁻ + Ir(PF3) → Ir⁺ + PF3⁻ + e⁻", "eV": {"ωB97M-V": 11.64, "PBE0-D3(BJ)": 11.63, "r²SCAN-D4": 11.84, "B2GP-PLYP-D3(BJ)": 11.94, "CCSD(T)": 11.78}, "agreement": "They agree on its sign, and span 0.31 eV (3% of ωB97M-V's).", "of_which_eV": {"zero-point": -0.13, "spin–orbit": -0.27}}]}], "notes": ["In ωB97M-V the lowest dissociative ionisation here is e⁻ + Ir(PF3) → Ir⁺ + PF3 + 2 e⁻, at 11.27 eV. It's the lowest in the other methods too.", "In ωB97M-V the lowest dissociative attachment here is e⁻ + Ir(PF3) → Ir⁻ + PF3, at 1.01 eV. It's the lowest in the other methods too."]}, "structures": [{"species": "Ir(PF3)", "spin": "doublet", "⟨S²⟩_in_ωB97M-V": 0.75, "spins_relaxed": ["doublet", "quartet"], "starts_relaxed": {"by the learned potential": 38, "by DFT": 11}, "in_ωB97X-D3(BJ)": {"parts": [{"part": "Ir", "count": 1, "Hirshfeld_charge_e": -0.03, "Hirshfeld_spin": 1.02}, {"part": "PF3", "count": 1, "distances_Å": {"Ir–P": 2.052}, "Hirshfeld_charge_e": 0.03, "Hirshfeld_spin": -0.01}], "zero_point_energy_eV": 0.288, "harmonic_wavenumbers_cm⁻¹": "146 168 306 356 378 573 890 896 931", "atoms_Å": "Ir 0.000 0.000 0.000; F -2.090 1.401 -1.864; P -0.572 1.249 -1.525; F -0.058 0.987 -2.977; F -0.222 2.770 -1.451"}}, {"species": "Ir(PF3)⁺", "spin": "triplet", "⟨S²⟩_in_ωB97M-V": 2.0, "spins_relaxed": ["singlet", "triplet"], "electronic_energies_of_other_low_spins_over_this_one_eV": {"singlet": {"ωB97M-V": 0.22, "PBE0-D3(BJ)": 0.23, "r²SCAN-D4": 0.23, "B2GP-PLYP-D3(BJ)": 0.25, "note": "This is a mixture of spins (⟨S²⟩ is 0.98 in ωB97M-V), so the pure singlet's gap may differ much. It's probably about twice as large."}}, "starts_relaxed": {"by the learned potential": 24, "by DFT": 6}, "in_ωB97X-D3(BJ)": {"parts": [{"part": "Ir", "count": 1, "Hirshfeld_charge_e": 0.59, "Hirshfeld_spin": 1.95}, {"part": "PF3", "count": 1, "distances_Å": {"Ir–P": 2.155}, "Hirshfeld_charge_e": 0.41, "Hirshfeld_spin": 0.05}], "zero_point_energy_eV": 0.306, "harmonic_wavenumbers_cm⁻¹": "188 193 262 369 371 550 970 1020 1021", "atoms_Å": "Ir 0.000 0.000 0.000; F -2.105 1.384 -1.855; P -0.602 1.318 -1.595; F -0.034 0.985 -2.972; F -0.224 2.786 -1.416"}}, {"species": "Ir(PF3)⁻", "spin": "singlet", "⟨S²⟩_in_ωB97M-V": 0.04, "spins_relaxed": ["singlet", "triplet"], "electronic_energies_of_other_low_spins_over_this_one_eV": {"triplet": {"ωB97M-V": 0.08, "PBE0-D3(BJ)": 0.21, "r²SCAN-D4": 0.21, "B2GP-PLYP-D3(BJ)": 0.5}}, "starts_relaxed": {"by the learned potential": 20, "by DFT": 6}, "in_ωB97X-D3(BJ)": {"parts": [{"part": "Ir", "count": 1, "Hirshfeld_charge_e": -0.62}, {"part": "PF3", "count": 1, "distances_Å": {"Ir–P": 1.994}, "Hirshfeld_charge_e": -0.38}], "zero_point_energy_eV": 0.273, "harmonic_wavenumbers_cm⁻¹": "215 215 315 366 369 566 746 747 858", "atoms_Å": "Ir 0.000 0.000 0.000; F -2.109 1.394 -1.918; P -0.569 1.196 -1.491; F -0.081 0.995 -3.012; F -0.268 2.777 -1.510"}}], "notes_on_the_results": {"doubts": ["ωB97M-V is 0.54 eV from CCSD(T) for the vertical electron affinity (and over 0.35 eV for the adiabatic electron affinity and the anion's vertical detachment energy), so the main value is unsure.", "The spin–orbit shift, which is only rough for a transition metal's ions, is 0.33 eV for e⁻ + Ir(PF3) → Ir + PF3⁺ + 2 e⁻ (and over 0.3 eV for the vertical electron affinity, the adiabatic electron affinity, the anion's vertical detachment energy and 2 more thresholds).", "The triplet of Ir(PF3)⁻ lies too close to its singlet to be sure of its spin.", "The methods disagree on the spin of Ir⁺: the triplet is lower in ωB97M-V, by up to 0.13 eV. The relaxed Ir⁺ is taken as the quintet in every method.", "In the reference determinant of B2GP-PLYP-D3(BJ), Ir(PF3)⁻ at the neutral's structure is a mixture of spins (⟨S²⟩ is 0.23, against 0.00 for a pure singlet), which makes B2GP-PLYP-D3(BJ) less sure."]}, "run_times": ["search over shapes, conformers and spins, with the learned potential OrbMol-v2 (5 atoms): 20 s on 4 vCPUs (AMD EPYC).", "ωB97X-D3(BJ) relaxations of a neutral species, with its vibrations, and its single points in four functionals and with spin–orbit coupling, and its ions at that structure, its Hartree–Fock orbitals and its dipole in small fields, in PySCF (5 atoms): 839 s on 8 vCPUs (AMD EPYC).", "CCSD(T) in a quadruple-zeta basis, in PySCF, 6 runs (5 atoms): 305 to 1,750 s each on 16 vCPUs (AMD EPYC, Intel Xeon).", "search over the ions' shapes, conformers and spins, with the learned potential OrbMol-v2, 2 runs (4 to 5 atoms): 16 to 19 s each on 4 vCPUs (AMD EPYC, Intel Xeon).", "ωB97X-D3(BJ) relaxations of a cation, with its vibrations, and its single points in four functionals and with spin–orbit coupling, in PySCF (5 atoms): 427 s on 8 vCPUs (AMD EPYC).", "ωB97X-D3(BJ) relaxations of an anion, with its vibrations, and its single points in four functionals and with spin–orbit coupling, in PySCF (5 atoms): 881 s on 8 vCPUs (AMD EPYC).", "ωB97X-D3(BJ) relaxations of a neutral species, with its vibrations, and its single points in four functionals and with spin–orbit coupling, and its ions at that structure, its Hartree–Fock orbitals and its dipole in small fields, in PySCF, 2 runs (1 to 4 atoms): 63 to 168 s each on 4 vCPUs (AMD EPYC).", "CCSD(T) in a quadruple-zeta basis, in PySCF, 3 runs (1 atoms): 50 to 87 s each on 4 vCPUs (AMD EPYC).", "ωB97X-D3(BJ) relaxations of a cation, with its vibrations, and its single points in four functionals and with spin–orbit coupling, in PySCF, 2 runs (1 to 4 atoms): 110 to 135 s each on 4 vCPUs (AMD EPYC).", "ωB97X-D3(BJ) relaxations of an anion, with its vibrations, and its single points in four functionals and with spin–orbit coupling, in PySCF, 2 runs (1 to 4 atoms): 156 to 226 s each on 4 vCPUs (AMD EPYC, Intel Xeon).", "CCSD(T) in a quadruple-zeta basis, in PySCF, 3 runs (4 atoms): 95 to 229 s each on 8 vCPUs (AMD EPYC).", "a repeat of two charges' ωB97M-V single points, for the orbital between them, in PySCF, 2 runs (5 atoms): 56 to 66 s each on 8 vCPUs (AMD EPYC)."]}